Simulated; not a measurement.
{"formula": "ZrN", "space_group": "Fm-3m", "property": "relaxed structure and ground state", "method": {"name": "vdW-DF3-opt2", "program": "VASP 6.6.1", "in_general": "The crystal is relaxed with density functional theory in VASP, a plane-wave PAW code, using vdW-DF3-opt2, a nonlocal van der Waals functional, with spin. DFT starts from a learned potential's guess (PET-MAD or PET-OMat) where that lies near the starting structure, and from the starting structure too where the guess goes far. A few collinear magnetic orders are tried wherever a moment survives, and the relaxation keeps the starting symmetry unless such an order lowers it. All this is at 0 K, for perfectly ordered crystals, without zero-point energy, spin–orbit coupling or a Hubbard U. VASP gives the energies, forces and stresses, and our own optimiser moves the atoms and the cell, with the stress corrected for the finite cutoff."}, "values": {"volume_Å3_per_atom": 11.96, "density_g_per_cm3": 7.3, "formation_energy_eV_per_atom": -1.982, "band_gap_eV": 0.0, "magnetic_order": "none"}, "structure": {"cell": {"a": 4.574}, "sites": [["Zr", "4a", 0, 0, 0], ["N", "4b", 0.5, 0.5, 0.5]], "relaxed_in": "vdW-DF3-opt2", "starting_structure": "a measured one from the Crystallography Open Database", "before_relaxation": {"space_group": "Fm-3m", "cell": {"a": 4.578}, "sites": [["Zr", "4a", 0, 0, 0], ["N", "4b", 0.5, 0.5, 0.5]]}}, "measured": ["Measured at an unlisted temperature: a = 4.578 Å (Monatshefte für Chemie 106, 1137, 1975; COD 1538058). The relaxed volume is 0.3% smaller."], "notes_on_the_results": {"notes": ["Relaxed ZrN: space group Fm-3m, 2 atoms in the primitive cell, 11.96 Å³ per atom, 7.30 g/cm³", "Neighbours: Zr has 6 N at 2.29 Å and 12 Zr at 3.23 Å [ZrN₆ octahedron]. N has 6 Zr at 2.29 Å.", "Formation energy: −1.982 eV per atom, from hcp Zr (space group P6_3/mmc) and N₂ molecules.", "Magnetism: no moments. No lower state came from starting with parallel spins.", "Band gap (vdW-DF3-opt2): none, so it is a metal. The density of states at the Fermi level, averaged over about 0.1 eV, is 0.33 per eV per atom."]}, "run_times": {"this_calculation": ["VASP, vdW-DF3-opt2 single point, 3 runs (2 atoms, light settings): from 16 s (6×6×6 k-mesh, spin-polarised) to 28 s (12×12×12 k-mesh, spin-polarised) on 16 vCPUs, summing to 63 s.", "The learned potential PET-OMat, finite-difference Hessian to precondition DFT's relaxation, 2 runs (2 atoms): 10 to 13 s each on 4 vCPUs (Intel Xeon).", "VASP, vdW-DF3-opt2 relaxation, 2 runs (2 atoms, 3 steps): 37 s (12×12×12 k-mesh) and 52 s (17×17×17 k-mesh) on 16 vCPUs (AMD EPYC).", "VASP, vdW-DF3-opt2 single point with band energies (2 atoms, 12×12×12 k-mesh, bands at 145 k-points): 17 s on 16 vCPUs (Intel Xeon).", "Together these used 47 vCPU-minutes."]}}